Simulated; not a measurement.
{"formula": "Rb2AgBrF8", "space_group": "Immm", "property": "lattice thermal conductivity", "of": {"temperature_K": 600}, "method": {"name": "the phonons' Boltzmann equation with three-phonon, four-phonon and isotope scattering, and wave-like tunnelling between branches, on forces from r²SCAN", "program": "The DFT code, phono3py 4.13 and FourPhonon 1.3, with our own scripts for the force constants", "known_error": "In our tests near 300 K, some in PBEsol, crystals that were too anharmonic for this method or had imaginary modes came out at 0.3 to 4 times the measured value."}, "notes": ["The crystal is taken as perfectly ordered, and any mixing of its elements on one kind of site, as in a solid solution, would usually lower the conductivity, and greatly if their masses differ widely.", "An element's sites are numbered in the order in which the structure lists them.", "Wavevectors q are in the reciprocal axes of the conventional cell.", "The remaining notes are on the crystal's structure and ground state.", "r²SCAN puts Cu's and Ag's filled d levels too high, so such a compound's gap is typically 1 to 2 eV too narrow, and can close."], "caution": "Some of these results are doubtful; see the notes after them.", "structure": {"cell": {"a": 5.088, "b": 6.447, "c": 12.172}, "sites": [["Rb", "4i", 0, 0, 0.2186], ["Ag", "2b", 0, 0.5, 0.5], ["Br", "2d", 0.5, 0, 0.5], ["F", "4g", 0, 0.2024, 0], ["F", "4j", 0.5, 0, 0.3423], ["F", "8l", 0, 0.2961, 0.3846]], "relaxed_in": "r²SCAN", "starting_structure": "a calculated one, made by putting other elements into a structure from the Materials Project or the Crystallography Open Database and relaxing it with the learned potential PET-OMat"}, "values": {"conductivity_W_per_m_K": null}, "ground_state": {"method": "r²SCAN", "program": "dft", "energy_above_hull_meV_per_atom": 2, "magnetic_order": "none"}, "notes_on_the_results": {"notes": ["The conductivity isn't settled, since at 600 K the calculated widths of its phonons are on average 29.7% of their frequencies, counting none as over 100%, and we trust this perturbation theory only up to 8%. Without four-phonon scattering, whose calculated rates are unsure once they are so high, the mean width would be 10.7%. The fitted force constants give no imaginary phonon.", "The solution itself came to 0.51 W/(m K), as a mean over directions. That and the figures below may be far off, and count as no values. In our tests, crystals that were too anharmonic mostly came out at 0.4 to 0.9 times their measured conductivities, but CuI at 4 times. The force constants were fitted to the forces in 118 randomly displaced supercells, with Born charges found by perturbation theory with r²SCAN.", "By direction, the solution came to 0.25 W/(m K) along a, 0.66 along b and 0.63 along c.", "The heat capacity is 2.40 MJ/(m³ K). In displacements as large as classical thermal motion's, the cubic forces are 28% of the harmonic ones. The strongest bonds set that figure, which says little of a loosely held atom. Over all the modes, most of which carry little heat, the phonons' widths are on average 29.7% of their frequencies, and would be 10.7% without four-phonon scattering. Four-phonon collisions make 50% of the scattering of those that carry the heat.", "Half of the heat is carried by phonons below 52 cm⁻¹, and nine tenths below 456, in a spectrum that reaches 621 and whose widest gap runs from 332 to 411. Half is carried by free paths of over 0.57 nm, in modes that hold 3.2% of the heat capacity. Half is carried by phonons that are faster than 1.6 km/s, and half by those that live longer than 0.37 ps. These medians follow whichever modes still carry the heat, so more scattering can raise them. Those figures are of the mean over directions. In the worst one, half of the heat is carried by modes that hold 1.6% of the heat capacity, and the carriers' velocities have a median component that way of 1.2 km/s, and their lifetimes a median of 0.35 ps. In the best, those are 2.3%, 1.3 km/s and 0.28 ps.", "By frequency, in steps of 50 cm⁻¹ from zero, the shares of the heat are 49, 23, 3, 6, 3, 0, 1, 0, 5 and 7%, with 3% above 500. By branch, counted from the lowest at each wavevector, the first 6 carry 14, 21, 20, 3, 2 and 2%, and the other 30 together 38%.", "These are the 8 modes with the largest shares of the heat on this mesh of 770 wavevectors, each with its number of equivalent wavevectors, its frequency, speed and lifetime, and their joint share: branch 3 at q = (0, 0, 1/5), ×2, 22 cm⁻¹, 3.9 km/s, 4.2 ps, 3.8%; branch 3 at q = (0, 1/7, 0), ×2, 25 cm⁻¹, 3.0 km/s, 1.6 ps, 1.3%; branch 3 at q = (1/11, 0, 0), ×2, 17 cm⁻¹, 2.9 km/s, 2.2 ps, 1.2%; branch 2 at q = (1/11, 0, 1/5), ×4, 16 cm⁻¹, 1.9 km/s, 2.8 ps, 1.2%; branch 3 at q = (0, 1/7, 1/5), ×4, 29 cm⁻¹, 2.8 km/s, 1.1 ps, 1.2%; branch 3 at q = (1/11, 0, 1/5), ×4, 26 cm⁻¹, 3.4 km/s, 0.88 ps, 1.1%; branch 2 at q = (1/11, 0, 0), ×2, 10 cm⁻¹, 1.6 km/s, 6.1 ps, 1.1%; branch 3 at q = (1/11, 0, 2/5), ×4, 44 cm⁻¹, 3.4 km/s, 0.88 ps, 1.0%. The modes nearest Γ also stand for the longer waves that the mesh misses, so their shares, and those of the lowest frequencies, depend on the mesh. The four-phonon rates are sampled at random, so the lifetime and share of a mode that is scattered mostly that way can be far off.", "It would be 40% higher without four-phonon scattering, the same with one isotope of each element, and the same by relaxation times, which treat every collision as resisting the flow. Tunnelling between modes gives 73% of it, or 0.38 W/(m K), which is left out of the shares of the heat above. In grains of 100 nm, whose walls scatter every phonon, it is 0.51 W/(m K), or 100% as much. That includes 0.38 W/(m K) of tunnelling, which was calculated again with the walls' scattering added to the modes' widths. Of the heat in those grains, tunnelling aside, half is carried below 53 cm⁻¹ and nine tenths below 457, and the lowest three branches carry 54%. With tunnelling, the conductivity within such a grain is 0.25 W/(m K) along a, 0.66 along b and 0.63 along c. Tunnelling isn't calculated again for the mean values without four-phonon scattering and with one isotope of each element, but is held at 0.38 W/(m K).", "By the fitted force constants, the lowest optical mode at Γ is 50 cm⁻¹, moving the atoms mostly along a, with 100% of its kinetic energy on F (70% on F3 and 30% on F1); and the lowest mode of the waves that double the cell, at q = (0, 1/2, 1/2), is 31 cm⁻¹, moving the atoms mostly along a, with 58% of its kinetic energy on F (32% on F3 and 14% on F1), 27% on Br and 15% on Rb. Under 40 cm⁻¹ the fit can be off by tens of cm⁻¹, and can hide a weak instability. A mode can be low because its atoms are heavy, so these shares needn't show which atom is held most loosely.", "At 600 K its phonons are strongly damped. Heat then also shifts their frequencies, which is left out, and can change the value by a third or more.", "A separate calculation of its harmonic spectrum, by frozen waves, found no imaginary mode at its own wavevectors."]}, "run_times": {"this_property": ["Drawing of randomly displaced supercells: 2 s on 4 vCPUs (AMD EPYC).", "r²SCAN single point, 102 runs: from 8 s (36 atoms, 16 k-points) to 32 s (60 atoms, 9 k-points) on 16 vCPUs, summing to 29 min.", "r²SCAN single point, 20 runs (36 atoms, 12 k-points): 25 to 51 s each on 4 vCPUs (Intel Xeon), summing to 12 min.", "r²SCAN DFPT permittivity and Born charges with their ground state (12 atoms, 120 k-points, further k-points of its own for the field's response): 51 s on 16 vCPUs (Intel Xeon).", "phono3py and FourPhonon, phonon Boltzmann transport with three-phonon scattering and randomly sampled four-phonon processes, after a fit of force constants to given forces (12 atoms, 770 three-phonon q-points): 4.7 min on 16 vCPUs (AMD EPYC).", "Together these used 10 vCPU-hours."]}}